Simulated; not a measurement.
{"material": "amorphous SiO₂/largely crystalline HfO₂ with an oxide layer of 75% Pb and 25% V", "family": "dipole layers between amorphous silica and largely crystalline hafnia", "design": {"dopant": "Pb", "codopant": "V", "share": 25}, "added_cations_1e14_per_cm2": {"Pb": 5.44, "V": 1.81}, "method": "Learned potentials made this structure. NEP89 quenched the two films, and PET-MAD relaxed them, and then, with every mass set to 25 u, melted the middle of the stack at 5000 K, held it at 3200 K for 4.5 ps, cooled it to 1400 K in 9 ps and then to 100 K, and relaxed it. r²SCAN at 500 eV (PAW, Γ point, dipole correction) then relaxed it for up to 12 steps, towards 0.12 eV/Å. Atoms tagged 0 stayed where the potentials put them, and those tagged 2 moved as one body. The undoped stacks' and crystalline oxides' values were calculated beforehand in the DFT code, with the same PAW files. A threshold shift is the vacuum step of a blank, which is the same stack with a layer of HfO₂, less this stack's.", "check_against_measurements": "This method missed its check: for six elements, differences between mean shifts were 0.32 V off, where 0.25 was allowed and predicting no change gives 0.44. That supports a large change's direction, and not its size. The other quantities are unchecked. No measured shift was compared for Pb. No measured shift was compared for V.", "limits": "There is no silicon channel, gate metal or fixed charge, and the layer was put at the interface by hand. The potentials have no explicit long-range electrostatics. PET-MAD's energies favour large dipoles more than r²SCAN's do, so it probably exaggerates differences between layers. The slab's free faces can set its gap. The melt's height is fixed by an assumed volume for each oxide, which the added thickness mostly repeats.", "note": "This is one small glass. Its step scatters from glass to glass by 0.6 to 1.2 V, depending on the layer, so only the mean of many is a prediction. A state's shares are as the DFT code divides it among the atoms, and another division would give other shares.", "zero_of_the_shifts": "The blank only adds HfO₂ to HfO₂, which should shift nothing, yet its vacuum step lies 0.26 ± 0.05 V from that of the stack with no layer, for an unknown cause. So the zero of these shifts is unsure by about that much, and those from the blank were mostly more negative than the measured ones.", "threshold_shift_of_all_cells_V": {"mean": -0.784, "standard_error": 0.07, "cells": 127, "mean_from_the_stack_with_no_layer": -0.523}, "r2SCAN": {"vacuum_step_hafnia_less_silica_eV": -0.212, "slab_gap_eV": 2.687, "highest_filled_state_shares": {"Si": 0.0, "O": 0.89, "Hf": 0.04, "Pb": 0.07, "V": 0.0}, "lowest_empty_state_shares": {"Si": 0.01, "O": 0.28, "Hf": 0.02, "Pb": 0.06, "V": 0.63}, "threshold_shift_V": -1.388, "largest_force_left_eV_per_angstrom": 1.785, "dopants": {"Pb": {"effective_coordination_number": 4.11, "oxygen_bond_angstrom": 2.431, "share_of_its_oxygens_on_Si": 0.5, "share_of_its_oxygens_on_Hf": 0.45}, "V": {"effective_coordination_number": 3.82, "oxygen_bond_angstrom": 1.709, "share_of_its_oxygens_on_Si": 0.25, "share_of_its_oxygens_on_Hf": 0.38}}, "Si_O_Si_bridges": 43, "oxygens_on_one_Si": 10, "O_O_bonds": 0}, "structure_from_the_learned_potentials": {"cell_angstrom": [10.5, 10.5, 30.0], "elements": "Si Si Si Si O Si O O O O O O O O Si O Si O O O O Si Si O Si O Si Si O Si O Si O O Si O O Si Si O Si O O O Si O Si O O O O O O O O Si O O O Si O O O O O O Si O O O Si O O O O Hf Hf Hf O O Hf O Hf O Hf O O Hf O O Hf Hf O O Hf Hf O O Hf Hf O O O O Hf O O Hf O Hf O O Hf O O O O O O O Hf O O O O Hf Hf O O O O O Hf Hf O O O O O O O O Hf Hf O Pb Pb O O O Pb O O Pb O Pb O O O V O V Pb", "tags": "1011010101001010100110011001000000101001000111001101111100101101010111101222222221111221111221211111112211122121212122121112112122111222121222221111111111111111111", "positions_angstrom": [[4.35, 10.188, 13.293], [0.029, 0.477, 6.436], [3.325, 2.062, 11.735], [1.333, 0.856, 9.996], [0.359, 4.674, 5.797], [8.98, 1.636, 10.663], [9.82, 3.483, 7.819], [8.403, 1.724, 12.152], [0.684, 6.24, 8.007], [5.685, 10.221, 14.261], [0.181, 1.954, 5.785], [3.672, 9.9, 8.089], [0.019, 7.151, 10.551], [10.15, 7.222, 5.808], [4.339, 4.036, 9.69], [7.643, 7.976, 5.886], [10.39, 5.96, 9.416], [6.54, 6.491, 7.684], [8.519, 3.264, 5.516], [4.725, 9.329, 11.992], [7.024, 6.699, 12.621], [5.299, 6.483, 8.696], [2.772, 0.63, 7.487], [2.202, 3.238, 12.006], [6.266, 0.692, 15.477], [7.267, 3.893, 7.739], [9.726, 9.904, 8.957], [1.79, 4.587, 11.176], [4.418, 3.445, 8.188], [9.18, 8.419, 6.313], [9.658, 9.838, 5.637], [4.358, 3.107, 6.617], [4.987, 6.878, 5.605], [2.139, 1.494, 8.715], [0.46, 7.031, 12.162], [1.559, 10.446, 6.645], [0.749, 10.371, 14.647], [0.732, 6.16, 6.377], [6.57, 6.749, 6.096], [5.9, 0.032, 9.637], [3.713, 6.039, 6.268], [9.44, 8.628, 7.932], [3.912, 6.239, 7.872], [4.458, 2.811, 10.779], [4.857, 9.55, 9.13], [3.136, 9.5, 14.11], [8.556, 4.02, 8.693], [9.779, 0.637, 7.881], [4.076, 1.316, 12.964], [9.658, 6.665, 13.032], [2.232, 6.563, 5.875], [0.117, 1.759, 10.553], [5.448, 5.263, 9.765], [8.24, 4.69, 14.079], [8.35, 2.942, 9.893], [8.185, 6.274, 13.62], [7.074, 5.351, 5.446], [8.817, 5.601, 9.016], [1.58, 5.822, 12.222], [9.993, 3.36, 6.208], [0.458, 4.637, 10.222], [2.522, 0.8, 11.084], [3.708, 4.437, 5.92], [0.727, 9.874, 9.626], [3.584, 1.677, 6.528], [1.093, 8.375, 12.804], [7.146, 3.866, 6.114], [2.976, 4.805, 10.097], [5.128, 7.974, 9.37], [8.727, 0.064, 10.075], [1.567, 9.051, 14.255], [5.812, 2.971, 5.884], [2.475, 4.81, 19.137], [0.74, 6.635, 24.502], [7.743, 6.635, 24.495], [4.243, 0.016, 23.024], [5.992, 2.681, 24.125], [7.742, 0.018, 23.026], [5.992, 4.151, 22.732], [9.494, 6.68, 22.539], [9.491, 2.68, 24.131], [9.133, 0.521, 18.662], [9.282, 4.059, 15.888], [0.795, 7.912, 20.416], [0.47, 4.173, 19.271], [5.993, 6.679, 22.539], [9.493, 4.152, 22.74], [4.471, 4.169, 19.342], [0.162, 5.439, 16.083], [4.022, 2.392, 20.043], [0.388, 7.205, 17.031], [7.743, 5.266, 23.022], [7.738, 3.828, 24.552], [1.03, 2.296, 19.558], [0.742, 5.268, 23.027], [7.87, 4.417, 19.052], [4.254, 0.076, 20.956], [7.746, 0.553, 20.933], [2.41, 6.733, 20.162], [2.489, 0.975, 20.285], [0.668, 5.393, 20.898], [8.006, 7.062, 15.084], [2.489, 1.432, 22.542], [2.491, 9.404, 22.741], [9.597, 1.367, 20.389], [9.52, 3.567, 17.82], [4.239, 7.788, 19.869], [0.74, 0.018, 23.027], [5.994, 1.428, 22.541], [9.534, 7.076, 20.471], [2.488, 6.682, 22.543], [2.008, 7.143, 18.145], [4.242, 5.267, 23.023], [6.446, 3.017, 19.446], [4.244, 6.633, 24.497], [6.031, 5.573, 18.969], [9.491, 9.403, 22.735], [4.243, 3.826, 24.55], [2.586, 0.064, 18.572], [5.993, 9.4, 22.735], [5.877, 1.179, 20.325], [9.692, 5.935, 18.81], [7.773, 8.121, 19.978], [0.742, 1.386, 24.502], [0.689, 0.215, 20.96], [7.886, 9.544, 18.184], [2.492, 2.68, 24.127], [6.056, 10.332, 18.878], [7.741, 9.077, 24.552], [0.739, 9.078, 24.553], [9.222, 3.354, 20.234], [4.307, 5.472, 20.914], [6.033, 6.953, 20.402], [2.491, 7.931, 24.129], [4.243, 9.075, 24.551], [0.742, 3.828, 24.555], [5.367, 6.335, 15.725], [7.742, 1.385, 24.501], [6.782, 7.783, 17.474], [4.241, 1.384, 24.496], [2.492, 4.153, 22.738], [9.491, 1.431, 22.545], [5.992, 7.929, 24.125], [9.491, 7.929, 24.125], [4.37, 3.96, 17.304], [6.713, 3.222, 13.001], [4.151, 9.163, 17.933], [1.419, 7.956, 15.452], [7.791, 5.597, 20.831], [9.901, 2.313, 15.274], [6.845, 8.83, 11.777], [7.015, 1.974, 14.82], [7.312, 10.362, 16.374], [9.101, 0.557, 14.173], [2.357, 2.466, 16.341], [3.226, 5.602, 15.862], [9.545, 8.525, 17.526], [7.61, 5.006, 16.937], [4.925, 1.191, 16.295], [6.888, 6.548, 16.362], [4.167, 3.592, 14.726], [3.978, 2.709, 16.127], [0.697, 0.898, 16.947]]}, "structure_after_r2SCAN": {"cell_angstrom": [10.5, 10.5, 30.0], "elements": "Si Si Si Si O Si O O O O O O O O Si O Si O O O O Si Si O Si O Si Si O Si O Si O O Si O O Si Si O Si O O O Si O Si O O O O O O O O Si O O O Si O O O O O O Si O O O Si O O O O Hf Hf Hf O O Hf O Hf O Hf O O Hf O O Hf Hf O O Hf Hf O O Hf Hf O O O O Hf O O Hf O Hf O O Hf O O O O O O O Hf O O O O Hf Hf O O O O O Hf Hf O O O O O O O O Hf Hf O Pb Pb O O O Pb O O Pb O Pb O O O V O V Pb", "tags": "1011010101001010100110011001000000101001000111001101111100101101010111101222222221111221111221211111112211122121212122121112112122111222121222221111111111111111111", "positions_angstrom": [[4.282, 10.262, 12.722], [0.029, 0.477, 6.436], [3.189, 2.22, 11.72], [1.277, 0.906, 9.962], [0.359, 4.674, 5.797], [8.947, 1.649, 10.584], [9.82, 3.483, 7.819], [8.332, 1.689, 12.044], [0.684, 6.24, 8.007], [5.741, 10.18, 13.517], [0.181, 1.954, 5.785], [3.672, 9.9, 8.089], [-0.021, 7.27, 10.385], [10.15, 7.222, 5.808], [4.284, 4.088, 9.647], [7.643, 7.976, 5.886], [10.359, 6.0, 9.376], [6.54, 6.491, 7.684], [8.519, 3.264, 5.516], [4.45, 9.66, 11.192], [7.174, 6.908, 12.015], [5.299, 6.483, 8.696], [2.772, 0.63, 7.487], [2.117, 3.411, 12.016], [6.167, 0.648, 14.863], [7.267, 3.893, 7.739], [9.726, 9.904, 8.957], [1.765, 4.731, 11.134], [4.418, 3.445, 8.188], [9.18, 8.419, 6.313], [9.658, 9.838, 5.637], [4.358, 3.107, 6.617], [4.987, 6.878, 5.605], [2.139, 1.494, 8.715], [0.461, 7.208, 11.966], [1.559, 10.446, 6.645], [0.977, 10.62, 14.191], [0.732, 6.16, 6.377], [6.57, 6.749, 6.096], [6.159, -0.202, 9.331], [3.713, 6.039, 6.268], [9.44, 8.628, 7.932], [3.912, 6.239, 7.872], [4.34, 2.863, 10.732], [4.741, 9.539, 9.37], [3.231, 9.411, 13.574], [8.556, 4.02, 8.693], [9.779, 0.637, 7.881], [4.012, 1.391, 12.832], [9.694, 6.844, 12.864], [2.232, 6.563, 5.875], [0.049, 1.836, 10.427], [5.44, 5.244, 9.753], [8.186, 4.848, 13.595], [8.279, 2.958, 9.877], [8.148, 6.44, 13.172], [7.074, 5.351, 5.446], [8.817, 5.601, 9.016], [1.607, 6.029, 12.101], [9.993, 3.36, 6.208], [0.401, 4.722, 10.25], [2.344, 0.952, 11.15], [3.708, 4.437, 5.92], [0.717, 9.906, 9.629], [3.584, 1.677, 6.528], [1.04, 8.626, 12.412], [7.146, 3.866, 6.114], [2.921, 4.874, 10.022], [5.036, 7.917, 9.419], [8.731, 0.045, 10.072], [1.63, 9.218, 13.834], [5.812, 2.971, 5.884], [2.465, 4.93, 18.456], [0.713, 6.751, 23.872], [7.717, 6.75, 23.865], [4.216, 0.132, 22.394], [5.965, 2.796, 23.495], [7.716, 0.134, 22.396], [5.966, 4.267, 22.102], [9.468, 6.795, 21.909], [9.465, 2.796, 23.501], [9.067, 0.684, 18.019], [9.308, 4.228, 15.34], [0.777, 8.023, 19.823], [0.449, 4.296, 18.635], [5.967, 6.794, 21.909], [9.466, 4.267, 22.11], [4.43, 4.268, 18.701], [0.248, 5.546, 15.578], [3.999, 2.528, 19.488], [0.361, 7.327, 16.565], [7.716, 5.381, 22.392], [7.712, 3.944, 23.922], [1.028, 2.408, 18.872], [0.716, 5.383, 22.397], [7.818, 4.476, 18.452], [4.217, 0.187, 20.331], [7.722, 0.645, 20.292], [2.408, 6.841, 19.578], [2.476, 1.112, 19.701], [0.665, 5.497, 20.266], [7.819, 7.209, 14.612], [2.462, 1.547, 21.912], [2.465, 9.52, 22.111], [9.559, 1.486, 19.765], [9.465, 3.694, 17.243], [4.23, 7.911, 19.289], [0.714, 0.134, 22.397], [5.968, 1.544, 21.912], [9.53, 7.189, 19.873], [2.462, 6.798, 21.914], [2.03, 7.316, 17.59], [4.216, 5.382, 22.393], [6.421, 3.098, 18.819], [4.217, 6.748, 23.867], [5.985, 5.655, 18.337], [9.465, 9.518, 22.106], [4.216, 3.941, 23.92], [2.578, 0.188, 17.974], [5.966, 9.516, 22.105], [5.84, 1.288, 19.716], [9.754, 6.103, 18.168], [7.767, 8.246, 19.407], [0.715, 1.501, 23.872], [0.66, 0.355, 20.321], [7.838, 9.653, 17.654], [2.466, 2.796, 23.497], [5.997, 10.446, 18.276], [7.714, 9.192, 23.922], [0.712, 9.194, 23.923], [9.225, 3.481, 19.632], [4.268, 5.573, 20.279], [6.016, 7.053, 19.769], [2.464, 8.046, 23.499], [4.216, 9.191, 23.921], [0.716, 3.944, 23.925], [5.235, 6.43, 15.277], [7.716, 1.501, 23.871], [6.682, 7.86, 17.038], [4.215, 1.499, 23.866], [2.466, 4.268, 22.108], [9.465, 1.547, 21.915], [5.966, 8.044, 23.495], [9.465, 8.045, 23.495], [4.387, 3.928, 16.685], [6.676, 3.317, 12.642], [4.122, 9.23, 17.324], [1.392, 8.113, 14.984], [7.769, 5.704, 20.182], [9.861, 2.502, 14.711], [6.943, 9.131, 11.353], [6.929, 1.987, 14.38], [7.157, 10.302, 15.796], [9.18, 0.591, 13.94], [2.363, 2.607, 15.658], [3.068, 5.653, 15.24], [9.502, 8.681, 16.94], [7.578, 5.11, 16.374], [4.76, 1.11, 15.578], [6.757, 6.638, 15.899], [4.227, 3.726, 14.098], [3.99, 2.759, 15.454], [0.789, 1.027, 16.542]]}, "run_times": ["melt and quench of 2 cells with the learned potential PET-MAD, 64 runs (163 atoms): 3,244 to 5,828 s each on 4 vCPUs (AMD EPYC, Intel Xeon).", "r²SCAN relaxation, 127 runs (163 atoms): 108 to 819 s each on 16 vCPUs (AMD EPYC, Intel Xeon).", "HSE06 single point, 4 runs (163 atoms): 756 to 891 s each on 16 vCPUs (AMD EPYC)."]}